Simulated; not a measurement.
{"conductor": "Ru (hcp)", "grain_boundary": "asymmetric 64° boundary (8 -9 1 12)/(3 2 -5 -18)", "guest": "O", "series": ["One O atom in each repeat of the asymmetric 64° boundary (8 -9 1 12)/(3 2 -5 -18) of Ru (hcp)"], "method_of_the_energies": "Plane-wave PAW DFT in our DFT code, at 0 K, without vibrations or spin–orbit coupling. The periodic cell has 288 atoms, and two boundaries about 16 Å apart, which an inversion makes alike. r²SCAN relaxed its atoms (to 0.015 eV/Å, on a coarser mesh, and without the program's test for saddles) and its third vector. The energies are single points on a mesh of 16 k-points in the whole zone, in a single layer along the normal, with a Gaussian smearing of 0.15 eV extrapolated to none, and with the search for lower electronic states on. Those in PBEsol and RPBE are on r²SCAN's structures, scaled evenly to each method's own bulk volume. The plane waves fade out smoothly around 540 eV in r²SCAN, 510 eV in PBEsol and 510 eV in RPBE. The segregation energy is the cost of moving the guest to the boundary from the perfect crystal, so a negative one favours the boundary. In the perfect crystal the guest has the lowest of 3 forms that r²SCAN relaxed, in holes that a learned potential proposed or in an atom's place. That cell is fixed, and has 144 sites and 66 k-points. Any of the host's atoms that are gained or lost count at the bulk's energy. The clean boundary has the same cutoffs and k-points.", "method_of_the_resistance": "Landauer transmission at zero bias between two semi-infinite perfect crystals, from plane-wave PAW DFT in our DFT code, in r²SCAN, PBEsol and LAK (the meta-GGA of Lebeda, Aschebrock and Kümmel), all on one structure. The junction's potential comes from a slab of 420 atoms, with about 15 Å or more of each crystal, k-points that span 38 Å or more, a Gaussian smearing of 0.1 eV and no search for lower electronic states. Each crystal's potential comes from a bulk run of its own. The plane waves fade out smoothly around 540 eV in r²SCAN, 510 eV in PBEsol and 570 eV in LAK. The conductance per area, G, is averaged over the electrons' energies at 300 K, with the atoms at rest, and is summed over 42 inequivalent k-points in r²SCAN, on a fixed mesh of 10×8. With G₁ and G₂ the perfect crystals' ballistic conductances, the specific resistance is 1/G − (1/G₁ + 1/G₂)/2, a formula that takes the arriving electrons' directions to be randomised. 1 fΩ m² is 10⁻¹⁵ Ω m². The junction is one boundary of the periodic cell, cut midway to the next on each side, and not relaxed again. The program's second, refined self-consistent run was left out.", "structure_found_by": "The clean boundary is the lowest that r²SCAN relaxed after a search on learned potentials. The learned potential PET-MAD relaxed one O atom in each of 186 of the boundary's holes, which gave 159 unlike sites that lie within 4 Å of its plane and beside a disturbed atom. This series takes that potential's three lowest, and others spread evenly over its ranks. This one was number 99 from the lowest, and r²SCAN relaxed it, with no annealing. The guests repeat with the cell.", "tests": "For three lone O and C atoms at such boundaries in Ru and Cu, finer meshes at the boundary changed the segregation energy by at most 0.025 eV (2.5%). A finer sum over k-points, with 15 Å of each crystal in place of 11, changed the added resistance by at most 3% of itself. Thicker grains weren't tested with a guest. Without one, grains about 1.7 times as thick changed the resistance by 7% in MoSi2, by 4% in Cu and by under 2% in seven other conductors. On 15 ordered grain boundaries in 11 conductors, 25 Å of each crystal in the slab changed the resistance by at most 0.5%. As a second code, SIESTA with TBtrans repeated 21 of our smaller general boundaries and faults in PBEsol, on the same structures and by the same formula. Of those, 9 had guests, and all were drawn at random. Our DFT code's whole resistance differed from SIESTA's by a median 0.9%, and by at most 19%.", "lab_check": "We found no usable measurement of what a known amount of an impurity adds to a boundary's resistance. On elemental metals' clean boundaries this method missed its lab check, as in earlier studies, since real polycrystals resisted up to several times as much. These energies haven't been compared with measurements.", "geometry": {"chosen": "At random, from the boundaries with unlike planes on the two sides that fit a small periodic cell, are turned by over 15° and lie over 10° from a symmetric one. It stands for a general boundary, but isn't a draw from a real film's.", "lower grain": {"plane": "(8 -9 1 12)", "along_x": "[-2 -5 7 -3]"}, "upper grain": {"plane": "(3 2 -5 -18)", "along_x": "[-5 -2 7 -3]"}, "disorientation_deg": 64, "that_smallest_equivalent_rotation's_axis_from_the_boundary's_normal_deg": 71, "largest_strain_of_either_grain_in_the_plane_percent": 0.09, "r²SCAN_lattice_constants_A": [2.704, 2.704, 4.262]}, "guests_per_nm2": 0.8, "segregation_energy_eV": {"r²SCAN": -0.7, "PBEsol": -0.76, "RPBE": -0.63}, "resistance": {"r²SCAN": {"specific_resistance_fOhm_m2": 0.763, "conductance_per_fOhm_m2": 0.7452, "perfect_crystal's_ballistic_conductance_per_fOhm_m2": {"lower grain": 1.69, "upper grain": 1.76}, "percent_of_channels_reflected": {"lower grain": 56.0, "upper grain": 57.7}, "percent_that_must_reflect_for_want_of_a_channel_at_the_same_wavevector_of_this_cell": {"lower grain": 2.0, "upper grain": 6.0}, "change_in_the_resistance_on_every_other_k_point_percent": 0.2}, "PBEsol": {"specific_resistance_fOhm_m2": 0.762, "conductance_per_fOhm_m2": 0.7439, "perfect_crystal's_ballistic_conductance_per_fOhm_m2": {"lower grain": 1.68, "upper grain": 1.75}, "percent_of_channels_reflected": {"lower grain": 55.8, "upper grain": 57.6}, "percent_that_must_reflect_for_want_of_a_channel_at_the_same_wavevector_of_this_cell": {"lower grain": 2.0, "upper grain": 6.0}, "change_in_the_resistance_on_every_other_k_point_percent": 0.2}, "LAK": {"specific_resistance_fOhm_m2": 0.772, "conductance_per_fOhm_m2": 0.7413, "perfect_crystal's_ballistic_conductance_per_fOhm_m2": {"lower grain": 1.7, "upper grain": 1.77}, "percent_of_channels_reflected": {"lower grain": 56.3, "upper grain": 58.1}, "percent_that_must_reflect_for_want_of_a_channel_at_the_same_wavevector_of_this_cell": {"lower grain": 2.0, "upper grain": 6.0}, "change_in_the_resistance_on_every_other_k_point_percent": 0.0}}, "its_range_across_methods_as_percent_of_their_mean": 1.3, "resistivity_that_one_such_boundary_across_a_line_every_10_nm_would_add_uOhm_cm": {"r²SCAN": 7.63, "PBEsol": 7.62, "LAK": 7.72}, "the_clean_boundary": {"r²SCAN_energy_J_m2": 2.11, "specific_resistance_fOhm_m2": {"r²SCAN": 0.692, "PBEsol": 0.692, "LAK": 0.699}}, "added_resistance": {"fOhm_m2": {"r²SCAN": 0.071, "PBEsol": 0.07, "LAK": 0.073}, "as_percent_of_the_clean": {"r²SCAN": 10.3, "PBEsol": 10.2, "LAK": 10.4}, "agreement": "Every method has the resistance rise.", "fOhm_m2_on_every_other_k_point": {"r²SCAN": 0.071, "PBEsol": 0.069, "LAK": 0.073}}, "the_boundary": {"about": "In r²SCAN, against the perfect crystal with as many atoms. An atom is disturbed if its dozen or so nearest neighbours lie, as a root mean square, over 0.26 Å from their places on either side. Those counts, the distances and the holes are of the host's atoms alone. A guest's neighbours reach to 1.25 times its shortest bond to another element, allowing for the atoms' sizes.", "guests": [{"height_over_the_boundary's_plane_A": -2.5, "neighbours_A": [["Ru", 1.96], ["Ru", 2.04], ["Ru", 2.07], ["Ru", 2.1], ["Ru", 2.11]], "Voronoi_volume_A3": 9.7, "Bader_charge_e": -1.01}], "the_guest_in_the_bulk": {"sort": "an added atom", "neighbours_A": [["Ru", 1.88], ["Ru", 1.91], ["Ru", 1.91], ["Ru", 1.91]], "Voronoi_volume_A3": 9.9, "Bader_charge_e": -0.98}, "farthest_that_a_host_atom_moved_A": 0.67, "with_the_guests": {"repeat's_area_A2": 124.5, "excess_volume_A3_per_A2": 0.35, "disturbed_atoms_per_nm2": 36.2, "thickness_of_their_layer_A": 6.2, "change_in_pairs_within_3.24_A_per_nm2": {"Ru–Ru": -17.7}, "shortest_distances_A": {"Ru–Ru": {"here": 2.33, "in_the_bulk": 2.64}}, "roomiest_hole's_distance_to_its_atoms_A": {"here": 2.22, "in_the_bulk": 1.89}}, "clean": {"repeat's_area_A2": 124.5, "excess_volume_A3_per_A2": 0.28, "disturbed_atoms_per_nm2": 32.9, "thickness_of_their_layer_A": 5.3, "change_in_pairs_within_3.24_A_per_nm2": {"Ru–Ru": -15.3}, "shortest_distances_A": {"Ru–Ru": {"here": 2.32, "in_the_bulk": 2.64}}, "roomiest_hole's_distance_to_its_atoms_A": {"here": 2.22, "in_the_bulk": 1.89}}}, "structure": {"repeat_in_the_plane_A": [[10.6408, 0.0, 0.0], [1.3638, 11.6981, 0.0]], "lower_crystal": {"fills_the_heights_below_A": 0.0, "vectors_A": [[-10.6408, 0.0, 0.0], [-1.3638, -11.6981, 0.0], [2.4041, -1.2175, 0.2169]], "atoms_A": [["Ru", 1.792, 7.584, -2.567], ["Ru", 1.282, 7.027, -0.036]]}, "atoms_between_A": [["Ru", 10.721, 4.665, 0.049], ["Ru", 3.68, 5.815, 0.175], ["Ru", 2.494, 3.446, 0.236], ["Ru", 6.107, 4.591, 0.394], ["Ru", 4.895, 2.23, 0.48], ["Ru", 8.492, 3.372, 0.644], ["Ru", 7.29, 1.019, 0.7], ["Ru", 10.87, 2.147, 0.851], ["Ru", 11.048, 11.507, 0.879], ["Ru", 2.669, 0.936, 1.08], ["Ru", 2.85, 10.287, 1.154], ["Ru", 6.416, 11.422, 1.277], ["Ru", 5.228, 9.066, 1.329], ["Ru", 8.822, 10.21, 1.441], ["Ru", 7.616, 7.858, 1.581], ["Ru", 11.243, 9.002, 1.613], ["Ru", 10.031, 6.612, 1.756], ["Ru", 3.032, 7.756, 1.864], ["Ru", 1.811, 5.425, 1.995], ["Ru", 4.223, 4.191, 2.132], ["Ru", 5.402, 6.553, 2.153], ["Ru", 7.791, 5.334, 2.349], ["Ru", 6.615, 2.966, 2.457], ["Ru", 10.231, 4.109, 2.592], ["Ru", 9.015, 1.753, 2.666], ["Ru", 1.965, 2.92, 2.776], ["Ru", 0.771, 0.566, 2.853], ["Ru", 4.43, 1.674, 3.052], ["Ru", 4.563, 11.045, 3.135], ["Ru", 6.935, 9.801, 3.308], ["Ru", 6.782, 0.467, 3.325], ["Ru", 10.526, 10.936, 3.392], ["Ru", 9.266, 8.586, 3.447], ["Ru", 1.179, 7.333, 3.614], ["Ru", 2.383, 9.729, 3.737], ["Ru", 4.692, 8.528, 3.876], ["Ru", 3.496, 6.209, 3.991], ["Ru", 7.13, 7.253, 4.118], ["Ru", 5.958, 4.909, 4.194], ["Ru", 9.502, 6.16, 4.27], ["O", 11.105, 9.189, 4.284], ["Ru", 8.342, 3.734, 4.354], ["Ru", 3.654, 3.742, 4.533], ["Ru", 1.338, 4.885, 4.593], ["Ru", 2.489, 1.278, 4.7], ["Ru", 10.753, 2.576, 4.722], ["Ru", 6.156, 2.406, 5.042], ["Ru", 8.562, 1.065, 5.159], ["Ru", 4.845, 0.145, 5.271], ["Ru", 8.548, 10.519, 5.311], ["Ru", 0.303, 0.075, 5.39], ["Ru", 3.993, 10.418, 5.729], ["Ru", 6.349, 9.205, 5.736], ["Ru", 5.239, 6.86, 5.858], ["Ru", 2.969, 8.068, 5.871], ["Ru", 8.897, 7.98, 6.055], ["Ru", 11.274, 7.089, 6.065], ["Ru", 10.788, 9.729, 6.144], ["Ru", 10.009, 4.662, 6.188], ["Ru", 7.369, 5.225, 6.392], ["Ru", 3.971, 2.6, 6.539], ["Ru", 3.168, 5.374, 6.638], ["Ru", 8.453, 2.81, 6.806], ["Ru", 1.46, 3.359, 7.022], ["Ru", 2.177, 0.801, 7.116], ["Ru", 6.809, 0.524, 7.194], ["Ru", 7.045, 7.553, 7.587], ["Ru", 1.921, 10.451, 7.65], ["Ru", 6.164, 3.118, 7.66], ["Ru", 6.5, 10.278, 7.908], ["Ru", 10.456, 1.271, 7.913], ["Ru", 0.93, 5.774, 8.009], ["Ru", 4.541, 8.289, 8.042], ["Ru", 5.441, 5.646, 8.149], ["Ru", 10.727, 8.474, 8.263], ["Ru", 4.518, 1.012, 8.374], ["Ru", 10.14, 10.972, 8.57], ["Ru", 9.863, 3.899, 8.585], ["Ru", 3.692, 3.692, 8.768], ["Ru", 9.111, 6.426, 8.774], ["Ru", 4.15, 10.739, 8.933], ["Ru", 8.021, 1.904, 9.132], ["Ru", 3.132, 6.267, 9.16], ["Ru", 8.409, 9.039, 9.271], ["Ru", 2.001, 1.714, 9.429], ["Ru", 7.391, 4.495, 9.492], ["Ru", 2.411, 8.783, 9.602], ["Ru", 7.758, 11.611, 9.732], ["Ru", 1.405, 4.182, 9.927], ["Ru", 6.65, 7.048, 10.016], ["Ru", 1.665, 11.409, 10.016], ["Ru", 5.632, 2.508, 10.18], ["Ru", 11.293, 6.825, 10.284], ["Ru", 5.987, 9.604, 10.389], ["Ru", 10.281, 2.231, 10.496], ["Ru", 4.944, 5.073, 10.628], ["Ru", 10.616, 9.41, 10.671], ["Ru", 3.915, 0.507, 10.825], ["Ru", 9.569, 4.863, 10.907], ["Ru", 4.294, 7.664, 11.016], ["Ru", 8.573, 0.269, 11.131], ["Ru", 3.263, 3.071, 11.285], ["Ru", 8.9, 7.41, 11.292], ["Ru", 3.571, 10.227, 11.438], ["Ru", 7.859, 2.868, 11.551], ["Ru", 2.554, 5.674, 11.698], ["Ru", 8.208, 9.984, 11.749], ["Ru", 1.53, 1.093, 11.935], ["Ru", 7.184, 5.42, 11.983], ["Ru", 1.852, 8.249, 12.111], ["Ru", 6.152, 0.87, 12.188], ["Ru", 0.82, 3.679, 12.375], ["Ru", 6.486, 8.019, 12.42], ["Ru", 11.818, 10.817, 12.559], ["Ru", 5.474, 3.449, 12.649], ["Ru", 10.774, 6.261, 12.779], ["Ru", 5.804, 10.582, 12.833], ["Ru", 9.753, 1.696, 13.002], ["Ru", 4.774, 6.039, 13.071], ["Ru", 10.094, 8.828, 13.203], ["Ru", 3.756, 1.456, 13.302], ["Ru", 9.068, 4.273, 13.435], ["Ru", 4.089, 8.599, 13.499], ["Ru", 9.399, 11.406, 13.636], ["Ru", 3.067, 4.047, 13.732], ["Ru", 8.379, 6.854, 13.864], ["Ru", 3.401, 11.175, 13.933], ["Ru", 7.353, 2.283, 14.085], ["Ru", 2.372, 6.626, 14.151], ["Ru", 7.691, 9.428, 14.291], ["Ru", 1.347, 2.055, 14.378], ["Ru", 6.66, 4.872, 14.516], ["Ru", 1.678, 9.195, 14.577], ["Ru", 5.639, 0.298, 14.727], ["Ru", 0.658, 4.642, 14.809], ["Ru", 5.972, 7.445, 14.943], ["Ru", 10.268, 0.067, 15.017], ["Ru", 4.948, 2.881, 15.167], ["Ru", 10.607, 7.217, 15.238], ["Ru", 5.286, 10.018, 15.379], ["Ru", 9.582, 2.653, 15.451], ["Ru", 4.258, 5.461, 15.606], ["Ru", 9.919, 9.784, 15.669], ["Ru", 3.23, 0.892, 15.815]], "upper_crystal": {"fills_the_heights_above_A": 15.85, "vectors_A": [[-10.6408, 0.0, 0.0], [-1.3638, -11.6981, 0.0], [-1.0267, -4.5604, 0.2167]], "atoms_A": [["Ru", 3.231, 0.899, 15.814], ["Ru", 2.035, -0.521, 13.936]]}}, "run_times": ["relaxations of the guest in the boundary's holes, on the learned potential PET-MAD (288 atoms): 1,490 s on 32 vCPUs (AMD EPYC).", "r²SCAN relaxation of the boundary with its guest, in our DFT code (288 atoms): 27 s on one H100.", "r²SCAN single points of the grains' perfect crystals, in our DFT code, 2 runs (2 atoms): 10 to 17 s each on one H200.", "r²SCAN relaxation of the clean boundary, in our DFT code (286 atoms): 11 s on one H200.", "relaxations of the guest in the perfect crystal's holes, on the learned potential PET-MAD (145 atoms): 95 s on 16 vCPUs (Intel Xeon).", "r²SCAN relaxation of the guest in the perfect crystal, in our DFT code, 3 runs (144 to 145 atoms): 184 to 344 s each on 16 vCPUs (AMD EPYC).", "r²SCAN single point of the perfect supercell, in our DFT code (144 atoms): 56 s on 16 vCPUs (AMD EPYC).", "r²SCAN single point of the guest in the perfect crystal, in our DFT code (145 atoms): 90 s on one H200.", "r²SCAN single point of the perfect supercell, in our DFT code (144 atoms): 72 s on one H200.", "PBEsol relaxation of the bulk, in our DFT code (2 atoms): 8 s on 16 vCPUs (AMD EPYC).", "PBEsol single point of the guest in the perfect crystal, in our DFT code (145 atoms): 56 s on one H200.", "PBEsol single point of the perfect supercell, in our DFT code (144 atoms): 40 s on one H200.", "RPBE relaxation of the bulk, in our DFT code (2 atoms): 9 s on 16 vCPUs (AMD EPYC).", "RPBE single point of the guest in the perfect crystal, in our DFT code (145 atoms): 57 s on one H200.", "RPBE single point of the perfect supercell, in our DFT code (144 atoms): 44 s on one H200.", "r²SCAN single point of the bicrystal with its guests, in our DFT code (288 atoms): 121 s on one H200.", "PBEsol single point of the bicrystal with its guests, in our DFT code (288 atoms): 62 s on one H200.", "PBEsol single points of the grains' perfect crystals, in our DFT code (2 atoms): 16 s on one H200.", "RPBE single point of the bicrystal with its guests, in our DFT code (288 atoms): 62 s on one H200.", "RPBE single points of the grains' perfect crystals, in our DFT code (2 atoms): 11 s on one H200.", "r²SCAN single point of the bicrystal, in our DFT code (286 atoms): 116 s on one H200.", "PBEsol single point of the bicrystal, in our DFT code (286 atoms): 81 s on one H200.", "RPBE single point of the bicrystal, in our DFT code (286 atoms): 64 s on one H200.", "r²SCAN transmission in our DFT code, 2 runs (419 to 420 atoms): 437 to 455 s each on one H200.", "PBEsol transmission in our DFT code, 2 runs (419 to 420 atoms): 388 to 397 s each on one H200.", "LAK transmission in our DFT code, 2 runs (419 to 420 atoms): 487 to 495 s each on one H200.", "r²SCAN relaxation of the boundary with its guests taken out again, in our DFT code (286 atoms): 22 s on one H200."]}